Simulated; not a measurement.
{"formula": "Tl2U2S5", "space_group": "Cmce", "property": "effective masses", "method": {"name": "r²SCAN+rVV10 without spin–orbit coupling or phonons, as the bare bands' conductivity masses, averaged over each edge's carriers at 300 K", "program": "The DFT code and BoltzTraP2 26.3.1"}, "notes": ["A carrier's mass is the harmonic mean over directions.", "The distance to the next band is the least at one k-point, among the states within 0.1 eV of the edge.", "The masses are averaged over magnetic domains.", "The moments are held in their order, which a real crystal may have lost at 300 K. Another order, even of nearly the same energy, can halve or double a heavy mass.", "Values are capped at 50 mₑ. A heavier mass is only rough, and the interpolation's noise can make it far too light.", "In reality an actinide's 5f bands are much changed by spin–orbit coupling and by correlation, which are left out, so the figures for any edge that is made of them are only a rough guide.", "The remaining notes are on the crystal's structure and ground state.", "A partly filled 5f shell has several states in r²SCAN, and a calculation can end in one that is up to 0.1 eV per atom above the lowest, with another gap and another ranking of the magnetic orders.", "The ground state's moments on uranium are the spins alone, without the orbital moments that spin–orbit coupling brings. The real moments on uranium, and their order, may be quite different, or they may vanish.", "r²SCAN puts the filled 5f levels of uranium too high and the empty ones too low, so the real gap may be much wider than r²SCAN's.", "With spin–orbit coupling a gap in r²SCAN+rVV10 is usually too narrow, so it needn't be nearer the real one than the gap without.", "r²SCAN+rVV10 can choose the wrong magnetic order, or give one to a crystal that really has none."], "caution": "Some of these results are doubtful; see the notes after them.", "values": {"electron_mass_mₑ": 25, "electron_masses_by_direction_mₑ": {"along c": 17, "along b": 20, "along a": "over 50"}, "electron_density_of_states_mass_mₑ": 9.3, "effective_density_of_conduction_states_at_300_K_per_cm3": 7.1e+20, "distance_to_the_next_conduction_band_of_its_spin_eV": 0.03, "hole_mass_mₑ": 5.5, "hole_masses_by_direction_mₑ": {"along b": 4.5, "along c": 4.8, "along a": 9.0}, "hole_density_of_states_mass_mₑ": 3.6, "effective_density_of_valence_states_at_300_K_per_cm3": 1.7e+20, "distance_to_the_next_valence_band_of_its_spin_eV": 0.07}, "structure": {"cell": {"a": 15.455, "b": 7.621, "c": 7.622}, "sites": [["Tl", "8d", 0.203, 0, 0], ["U", "8f", 0, 0.1622, 0.3377], ["S", "4a", 0, 0, 0], ["S", "16g", 0.1107, 0.1455, 0.6452]], "relaxed_in": "r²SCAN+rVV10", "starting_structure": "a calculated one from the Alexandria database"}, "ground_state": {"method": "r²SCAN+rVV10", "program": "dft", "energy_above_hull_meV_per_atom": 18, "magnetic_order": "antiferromagnetic"}, "notes_on_the_results": {"notes": ["Electrons: 17.3 mₑ along c, 19.7 along b and 110 along a, with a harmonic mean of 25.5. Their density-of-states mass, with all bands and valleys, is 9.32 mₑ. At the edge's own wavevector, the next band of its spin lies 0.12 eV higher. Among the states within 0.1 eV of the edge, that vertical distance falls to about 0.03 eV.", "The gap of these bands, 0.68 eV, is well under HSE06's, 1.77, so their edges may be other states than the real ones, or have other shapes.", "The magnetic cell is twice as large as the crystal's primitive cell. That folds the bands, so the next band can be the same one, brought from another wavevector.", "The remaining notes are on the crystal's structure and ground state.", "The ground state's band edges weren't searched for again with spin–orbit coupling, so its gap with that may be too wide."], "on_the_method": {"known_error": "We have no test on magnets or on bands as narrow as its electrons' and holes', whose masses depend strongly on the functional, and whose real carriers often hop as small polarons."}}, "run_times": {"this_property": ["r²SCAN+rVV10 single point with band energies, 6 runs (36 atoms, 60 k-points, spin-polarised): from 2.4 min (bands at 160 k-points) to 6.1 min (bands at 232 k-points) on 16 vCPUs, summing to 21 min.", "BoltzTraP2, band interpolation and Boltzmann transport (36 atoms, 38 bands, 238 irreducible k-points): 8 s on 4 vCPUs (AMD EPYC).", "Together these used 5.7 vCPU-hours."]}}